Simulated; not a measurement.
{"formula": "K3VTe2Se2", "space_group": "Fmm2", "property": "electric field gradients and quadrupole couplings", "method": {"name": "r²SCAN+rVV10", "program": "dft", "known_error": "In our tests on 74 crystals, 83 quadrupole couplings of various elements lay typically 10% from the measured ones, and within 25% four times in five, though small ones can be far off."}, "notes": ["The gradients are for atoms at rest. Vzz is the tensor's principal value of largest size. A coupling is the size of eQVzz/h, for the isotope's tabulated quadrupole moment Q (Stone, IAEA, INDC(NDS)-0833, 2021). A site's number counts its element's sites in the structure's order.", "Spin–orbit coupling is left out, which can move the gradients at and beside Te. In our tests it moved some heavy elements' by next to nothing, and Bi's in Bi₂Se₃ by over half.", "The remaining notes are on the crystal's structure and ground state.", "Without spin–orbit coupling, a narrow gap in r²SCAN+rVV10 of a compound of Sb, Te, Hg or Tl can be too wide as well as too narrow."], "structure": {"cell": {"a": 10.63, "b": 12.213, "c": 8.358}, "sites": [["K", "4a", 0, 0, 0], ["K", "8b", 0.25, 0.25, 0.0908], ["V", "4a", 0, 0, 0.5177], ["Te", "8c", 0, 0.172, 0.3466], ["Se", "8d", 0.1732, 0, 0.6734]], "relaxed_in": "r²SCAN+rVV10", "starting_structure": "a calculated one from the Open Quantum Materials Database"}, "values": {"sites": {"K1": {"Vzz_1e21_V_per_m2": -1.92, "asymmetry": 0.54, "isotope": "39K", "quadrupole_coupling_size_MHz": 2.8, "highest_NQR_line_MHz": 1.47}, "K2": {"Vzz_1e21_V_per_m2": -1.53, "asymmetry": 0.16, "isotope": "39K", "quadrupole_coupling_size_MHz": 2.23, "highest_NQR_line_MHz": 1.12}, "V": {"Vzz_1e21_V_per_m2": -1.24, "asymmetry": 0.16, "Vzz_axis": "along a", "isotope": "51V", "quadrupole_coupling_size_MHz": 1.55, "highest_NQR_line_MHz": 0.332}, "Te": {"Vzz_1e21_V_per_m2": 13.0, "asymmetry": 0.74}, "Se": {"Vzz_1e21_V_per_m2": -3.24, "asymmetry": 0.24}}}, "ground_state": {"method": "r²SCAN+rVV10", "program": "dft", "energy_above_hull_meV_per_atom": 50, "magnetic_order": "none"}, "notes_on_the_results": {"notes": ["By Löwdin's projections, V's d orbitals hold 3.74 electrons, and dxy + dx²−y² − (dxz + dyz)/2 − dz² is −0.02, with z along the axis of Vzz. These counts move charge from anions to cations, so they compare only between sites with like neighbours, and to about 0.03 electron. A positive imbalance makes Vzz more positive, but uneven p orbitals, which aren't counted, often outweigh it."]}, "run_times": {"this_property": ["r²SCAN+rVV10 single point with electric field gradients (8 atoms, 189 k-points): 71 s on 4 vCPUs (Intel Xeon).", "r²SCAN+rVV10 single point (8 atoms, 189 k-points): 72 s on 4 vCPUs (Intel Xeon).", "Together these used 9.5 vCPU-minutes."]}}